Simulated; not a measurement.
{"formula": "PtS", "space_group": "P4_2/mmc", "property": "point defect", "of": {"defect": "F on S's site"}, "method": {"name": "HSE06 supercell at one k-point, with the atoms held where r²SCAN left them after a search in PBEsol, and corrected for its size", "program": "VASP 6.6.1, with our DFT code for the band gap and the permittivities, and pydefect 0.10.1 for the correction", "known_error": "Twenty donors' levels were 0.13 eV from measured ones on average, but the eight deeper than 0.1 eV were 0.3 off and the worst 1.2."}, "notes": ["Charges from +1 to −1 were calculated, in a supercell of 48 atoms whose images lie 9.9 Å apart. There, at one k-point, VASP relaxed seven defect structures with PBEsol, and then, with r²SCAN, the best at each charge that the defect held. A relaxation stops, often at its first step in the second functional, once it is predicted to gain under 4 meV more in the first or 8 meV in the second, and that gain is counted. One that runs out of steps may have up to 50 meV left. The size correction (after Kumagai and Oba) uses a static permittivity of 12.3 to 16.5 by axis.", "Only the nearest neighbours are listed, so longer bonds may be left out."], "caution": "Some of these results are doubtful; see the notes after them.", "structure": {"cell": {"a": 3.495, "c": 6.112}, "sites": [["Pt", "2c", 0, 0.5, 0], ["S", "2e", 0, 0, 0.25]], "relaxed_in": "r²SCAN", "starting_structure": "a measured one from the Crystallography Open Database"}, "values": {"host_band_gap_eV": 1.66, "stable_charges": [1, 0], "further_charges_may_be_stable": true, "transition_levels": [{"charges": "+1/0", "above_valence_band_eV": null, "below_conduction_band_eV": null}]}, "ground_state": {"method": "r²SCAN", "program": "our DFT code", "energy_above_hull_meV_per_atom": 0, "magnetic_order": "none"}, "notes_on_the_results": {"notes": ["VASP then ran HSE06 on three of the defect's structures and on the perfect cell, with the atoms held. Those are the states that were stable in r²SCAN or might become so, and the hybrid hasn't tested any other charge. The valence-band top is the perfect cell's highest level, moved by r²SCAN's step from its k-point to the true top, and the gap of 1.7 eV is HSE06's by our DFT code. These values leave out spin–orbit coupling, which narrows the ground state's gap by 0.09 eV.", "A carrier that is widely spread in r²SCAN isn't shown to be localised in the hybrid. In so small a cell its exchange with itself and the size correction then make its level too deep, so that isn't settled.", "A charge of −1 isn't counted, since its last carriers may belong to the host, and stay near the defect only in so small a cell. But it may be a real state of the defect.", "As the Fermi level rises through the gap, the defect's charge seems to go from +1 to 0, then −1. (+1/0) isn't settled, and came out 1.14 eV above the valence-band top and 0.52 eV below the conduction-band bottom. (0/−1) isn't settled, and came out 1.59 eV above the valence-band top and 0.07 eV below the conduction-band bottom.", "Counting from the valence-band top, the study from r²SCAN's energies, in the same gap, has (+1/0) at 1.44 eV.", "At a charge of +1, it has 4 Pt at 2.32 to 2.36 Å, where S had 4 Pt at 2.32 Å. At a charge of 0, with one unpaired electron and 62% of the atoms' spin on four Pt, it has 4 Pt at 2.33 to 2.36 Å, where S had 4 Pt at 2.32 Å. At a charge of −1, it has 4 Pt at 2.31 to 2.39 Å, where S had 4 Pt at 2.32 Å.", "The remaining notes are on the crystal's structure and ground state.", "Learned potentials relaxed some other structures of this formula and put them higher, and DFT didn't calculate them, so one may still be lower.", "At its size, the gap in r²SCAN is typically 20 to 40% too narrow, by our tests, and can be under half the real one."]}, "run_times": {"this_property": ["Our DFT code, r²SCAN single point (4 atoms, 128 k-points): 1 s on 4 vCPUs (AMD EPYC).", "Our DFT code, HSE06 single point with band energies (4 atoms, 216 k-points, bands at 2 k-points): 30 s on 16 vCPUs (AMD EPYC).", "Our DFT code, r²SCAN single point with band energies (4 atoms, 405 k-points, bands at 4 k-points): 3 s on 4 vCPUs (AMD EPYC).", "Our DFT code, r²SCAN DFPT Γ-point phonons, permittivity and Born charges with their ground state (4 atoms, 486 k-points, 800-point k-mesh for the field's response in a reduced basis): 63 s on 16 vCPUs (AMD EPYC).", "pydefect, finite-size charge corrections, 9 runs: 2 to 3 s each on 4 vCPUs, summing to 19 s.", "Its runs, timed or not, include those on the perfect crystal, and the semilocal search for the defect's structures."]}}